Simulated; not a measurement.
{"formula": "Ba3AgBiO6", "space_group": "R-3c", "property": "spin–orbit splittings at the band edges", "method": {"name": "r²SCAN with spin–orbit coupling", "program": "dft", "known_error": "In our tests on 11 semiconductors with no atom heavier than tellurium, r²SCAN's split-off energies were typically 5% under the measured ones (in Carrier and Wei, arXiv:cond-mat/0403409), while its gaps are usually too narrow, and its spin splittings have had only one test against measurement (Sakano et al., arXiv:1205.3005)."}, "notes": ["The bands, and so the gap, were made self-consistent with spin–orbit coupling, with no atom moved.", "The crystal has an inversion, which with time reversal keeps every level twofold, so no band's spins are split.", "Coordinates of k are in the reciprocal axes of the conventional cell.", "The remaining notes are on the crystal's structure and ground state.", "r²SCAN puts Cu's and Ag's filled d levels too high, so such a compound's gap is typically 0.8 to 1.5 eV too narrow, and can close."], "values": {"r²SCAN_gap_without_the_coupling_eV": 1.72, "r²SCAN_gap_with_the_coupling_eV": 1.7, "valence_top_at": "near k = (0, 0, 0.88)", "conduction_bottom_at": "Γ", "valence_spin_splitting_meV": 0, "valence_spin_splitting_coefficient_α_eV_Å": 0, "conduction_spin_splitting_meV": 0, "conduction_spin_splitting_coefficient_α_eV_Å": 0}, "structure": {"cell": {"a": 10.37, "c": 12.42}, "sites": [["Ag", "6a", 0, 0, 0.25], ["Ba", "18e", 0.348, 0, 0.25], ["Bi", "6b", 0, 0, 0], ["O", "36f", 0.02, 0.1765, 0.4009]], "relaxed_in": "r²SCAN", "starting_structure": "a guess, made by putting other elements into another crystal's structure, and relaxing or resizing it with learned potentials"}, "ground_state": {"method": "r²SCAN", "program": "dft", "energy_above_hull_meV_per_atom": 0, "magnetic_order": "none"}, "notes_on_the_results": {"notes": ["Without the coupling, neither edge is a threefold level that lies clear of the other bands, so no split-off energy is given."]}, "run_times": {"this_property": ["r²SCAN+SOC single point with band energies (22 atoms, 32 k-points, with a search for the band edges over many further k-points): 25 s on 16 vCPUs (AMD EPYC)."]}}